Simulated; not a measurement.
{"formula": "Nd2CoMnO6", "space_group": "P2_1/c", "property": "electric field gradients and quadrupole couplings", "method": {"name": "r²SCAN+U (U = 2.3 eV on Co and 1.7 eV on Mn)", "program": "our DFT code", "known_error": "In our tests on 74 crystals, none a known magnet or with a U, 83 quadrupole couplings lay typically 10% from the measured ones, but small ones can be far off, and in four salts with nearly degenerate d orbitals Fe's Mössbauer splittings were mostly 1.6 to 3 times too large."}, "notes": ["The gradients are for atoms at rest. Vzz is the tensor's principal value of largest size. A coupling is the size of eQVzz/h, for the isotope's tabulated quadrupole moment Q (Stone, IAEA, INDC(NDS)-0833, 2021). A site's number counts its element's sites in the structure's order.", "The gradients are those of the magnetic state, whose order, uneven filling of the orbitals or slight distortion can give a site a gradient or an asymmetry that the structure's symmetry forbids. Where it makes a site's atoms differ, the largest is given. An NQR line leaves out the hyperfine field of that order, which would split it.", "Any hyperfine field from the 4f moments of Nd is left out.", "The remaining notes are on the crystal's structure and ground state.", "Nd is calculated as trivalent, with its 4f electrons held in the core, so their moment and levels are left out. Its PAW file is pslibrary's, regenerated with an added f projector that was set by agreement with VASP.", "In our tests on oxides, the gap in r²SCAN with a U missed measured ones by 0.5 eV on average, and was about as often too wide as too narrow.", "r²SCAN+U can choose the wrong magnetic order, or give one to a crystal that really has none."], "caution": "The crystal's structure or ground state is in some doubt; see the notes after the results.", "values": {"sites": {"Nd": {"Vzz_1e21_V_per_m2": null}, "Co": {"Vzz_1e21_V_per_m2": 10.6, "asymmetry": 0.2, "Vzz_axis": "at 58° to its shortest bond (to O)", "isotope": "59Co", "quadrupole_coupling_size_MHz": 108, "highest_NQR_line_MHz": 23.0}, "Mn": {"Vzz_1e21_V_per_m2": 0.6, "asymmetry": 0.61, "isotope": "55Mn", "quadrupole_coupling_size_MHz": 4.76, "highest_NQR_line_MHz": 1.34}, "O1": {"Vzz_1e21_V_per_m2": 7.03, "asymmetry": 0.14, "isotope": "17O", "quadrupole_coupling_size_MHz": 4.35, "highest_NQR_line_MHz": 1.3}, "O2": {"Vzz_1e21_V_per_m2": 6.88, "asymmetry": 0.19, "isotope": "17O", "quadrupole_coupling_size_MHz": 4.26, "highest_NQR_line_MHz": 1.27}, "O3": {"Vzz_1e21_V_per_m2": 7.23, "asymmetry": 0.22, "isotope": "17O", "quadrupole_coupling_size_MHz": 4.48, "highest_NQR_line_MHz": 1.33}}}, "structure": {"cell": {"a": 5.423, "b": 5.555, "c": 9.41, "beta": 125.07}, "sites": [["Nd", "4e", 0.2616, 0.0514, 0.7498], ["Co", "2a", 0, 0, 0], ["Mn", "2d", 0.5, 0, 0.5], ["O", "4e", 0.1773, 0.0195, 0.2594], ["O", "4e", 0.2617, 0.7007, 0.0423], ["O", "4e", 0.3471, 0.2198, 0.0451]], "relaxed_in": "r²SCAN+U (U = 2.3 eV on Co and 1.7 eV on Mn)", "starting_structure": "a calculated one from the Materials Project"}, "ground_state": {"method": "r²SCAN+U", "program": "our DFT code", "energy_above_hull_meV_per_atom": 0, "magnetic_order_without_4f_moments": "ferromagnetic"}, "notes_on_the_results": {"notes": ["In 10²¹ V/m², Vzz comes out as −10.7 (asymmetry 0.28) at Nd. That isn't given as a value, since the 4f electrons are frozen as a round shell, which leaves out their own gradient.", "By Löwdin's projections, Co's d orbitals hold 7.22 electrons, and dxy + dx²−y² − (dxz + dyz)/2 − dz² is +0.40, with z along the axis of Vzz. These counts move charge from anions to cations, so they compare only between sites with like neighbours, and to about 0.03 electron. A positive imbalance makes Vzz more positive, but uneven p orbitals, which aren't counted, often outweigh it.", "The remaining notes are on the crystal's structure and ground state.", "The electrons with a U may settle in several states, and this is the lowest that a search found in this cell."]}, "run_times": {"this_property": ["Our DFT code, r²SCAN+U single point with electric field gradients (20 atoms, 200 k-points, spin-polarised): 47 s on 16 vCPUs (AMD EPYC).", "Our DFT code, r²SCAN+U single point (20 atoms, 200 k-points, spin-polarised): 50 s on 16 vCPUs (AMD EPYC).", "Together these used 26 vCPU-minutes."]}}